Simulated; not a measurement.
{"formula": "Hf2PtCu3", "space_group": "P4mm", "property": "plasma frequency and Fermi velocity", "method": {"name": "r²SCAN", "program": "The DFT code and BoltzTraP2 26.3.1", "known_error": "In our tests on 28 metals, its plasma frequencies missed the measured ones by 13% in the median and were mostly too high, most of all in the magnets Fe and FeSn, at 1.7 and 2.6 times the measured."}, "notes": ["BoltzTraP2 interpolated the bands from 495 irreducible k-points. The sums over the Fermi surface are at 300 K, without spin–orbit coupling. The plasma frequency is Drude's, unscreened. All electrons are taken to have one mean free path λ, which isn't calculated. Correlations that make electrons heavier are left out.", "These are the figures of the magnetic order that is given, and can change much with that order."], "caution": "The crystal's structure or ground state is in some doubt; see the notes after the results.", "structure": {"cell": {"a": 3.355, "c": 8.276}, "sites": [["Hf", "1a", 0, 0, 0], ["Hf", "1b", 0.5, 0.5, 0.4976], ["Pt", "1a", 0, 0, 0.6634], ["Cu", "1a", 0, 0, 0.3198], ["Cu", "1b", 0.5, 0.5, 0.172], ["Cu", "1b", 0.5, 0.5, 0.835]], "relaxed_in": "r²SCAN", "starting_structure": "a calculated one from the Open Quantum Materials Database"}, "values": {"plasma_frequency_eV": 3.51, "rms_fermi_velocity_1e5_m_per_s": 4.99, "resistivity_times_mean_free_path_1e-16_ohm_m2": 21.7, "lowest_plasma_frequency_eV": 2.1, "highest_plasma_frequency_eV": 4.03, "resistivity_times_mean_free_path_along_best_axis_1e-16_ohm_m2": 16.2, "resistivity_times_mean_free_path_along_worst_axis_1e-16_ohm_m2": 65.0, "spin_polarisation_of_current_percent": -20}, "ground_state": {"method": "r²SCAN", "program": "dft", "energy_above_hull_meV_per_atom": 68, "magnetic_order": "ferromagnetic", "kind_of_order_is_decided_in_this_method": false}, "notes_on_the_results": {"notes": ["The plasma frequency is 4.03 eV in the ab plane and 2.10 along c, with a root mean square of 3.51.", "The resistivity times λ is 16.2 × 10⁻¹⁶ Ω m² in the ab plane and 65.0 along c, with a harmonic mean of 21.7.", "The mean plasma frequency is 2.22 eV for the majority spin and 2.71 eV for the minority spin, which add in squares. In these sums the two spins have 0.16 and 0.14 states per eV and atom, with root-mean-square velocities of 4.33 and 5.64 × 10⁵ m/s. With one relaxation time, the current's spin polarisation is 20%, in favour of the minority spin.", "The remaining notes are on the crystal's structure and ground state.", "The magnetic order is undecided, since a rougher run with opposed spins, which are slight within the atomic spheres, ended near or below parallel spins and wasn't followed up. DFT often gives a metal weak moments that the real one lacks, so this one's may not be real."]}, "run_times": {"this_property": ["r²SCAN single point with band energies (6 atoms, 972 k-points, bands at 90 k-points, spin-polarised): 65 s on 4 vCPUs (AMD EPYC).", "r²SCAN single point with band energies, 4 runs (6 atoms, 972 k-points, spin-polarised): from 26 s (bands at 320 k-points) to 39 s (bands at 495 k-points) on 16 vCPUs (AMD EPYC), summing to 2.1 min.", "BoltzTraP2, band interpolation and Boltzmann transport, 3 runs (6 atoms, 6 bands): from 9 s (90 irreducible k-points) to 10 s (495 irreducible k-points) on 4 vCPUs (AMD EPYC), summing to 29 s.", "Together these used 40 vCPU-minutes."]}}